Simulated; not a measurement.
{"step": "SiIN(CH3)2* → SiN(CH3)2* + I*", "face": "NbSi₂(10-12)", "about": "Part of a network of reactions for the thermal atomic layer deposition of NbSi2 on itself. The slab was cut from the crystal at rev-vdW-DF2's lattice (a = 4.810, c = 6.607 Å), and is 7.6 Å thick, with its lowest 52% of atoms held and Si outermost. In rev-vdW-DF2 it had the lowest surface energy, by only 1 to 3%, of 24 endings of 6 low-index faces that aren't polar, each in its smallest cell, at chemical potentials midway between those of the film's equilibria with its two neighbouring solids. In rev-vdW-DF2's tests of this slab with Cl, CO and an adatom, a finer k-mesh than the energies' moved an energy of adsorption by up to 0.006 eV (0.5%), a wider cell (where the site was the same) by 0.01 eV (1.0%), and more held layers by 0.03 eV (2.5%), where the percentages are of those energies' mean size.", "method": "Plane-wave PAW DFT in our DFT code. rev-vdW-DF2 made the structures and vibrations, from starts that learned potentials proposed, and r²SCAN+rVV10, optB88-vdW and RPBE are single points on those structures. optB88-vdW is close kin to rev-vdW-DF2, so their agreement shows little, and RPBE has no dispersion, so it binds large fragments too weakly. A star marks what is adsorbed. Each fragment is alone in its cell on a clean face, where a film that grows is crowded and rough. Energies are electronic, with no zero-point energy unless they say so. The slab is Nb27Si60, with its lowest 45 atoms held, in a cell of 1.53 nm² by 25 Å, with a dipole correction. Its k-mesh is 2×2 shifted for structures and 3×3 shifted for energies, which are extrapolated from a Gaussian smearing of 0.2 eV. Each energy had a search for lower electronic states. rev-vdW-DF2's also tested for a magnet, and the other methods have spin only where it found one. Wavenumbers are with the slab held still, so by the reduced mass the stretch of a bond to one of its atoms is too low, by up to about half where that atom is much the lighter. Reactants and products are each at their lowest found, and apart, from runs that aren't among those timed here. Atoms count as bonded within 1.22 times the sum of their covalent radii plus 0.1 Å, and hollows of different stacking aren't told apart.", "search": "The learned potential PET-MAD began 18 scans and 40 guesses with the bonds half made, and refined the lowest, which it also tried at 24 other places. Another learned potential climbed from 32 copies of the lowest tops. DFT tried 4 of the lowest paths, and a lower one may exist. Moves between sites and conformers are taken to be faster than the step. One calculator jumped between all these structures, which is the likely cause of any warning on its trajectory's energy.", "known_errors": ["Against 15 barriers of small molecules on Ru, Rh, Ir and NiAl, derived from measurements (three are those of functionals that match molecular beams, one of them RPBE), the mean absolute error was 0.41 eV (46% of the mean size) in rev-vdW-DF2, 0.50 (55%) in r²SCAN+rVV10, 0.35 (39%) in optB88-vdW and 0.16 (18%) in RPBE. On average rev-vdW-DF2 put the 7 from the gas 0.56 eV (77%) too low, the 5 splittings on the surface 0.29 eV (31%) too low and the 3 recombinations 0.28 eV (22%) too high. In rev-vdW-DF2, 29 differences between them of over 0.2 eV (0.87 on average) were 58% off, and 86% had the right sign. So rev-vdW-DF2 missed our pass mark (0.2 eV and 25%, with differences under 50% off and 85% right in sign). RPBE met it. Trends between faces are barely tested. No measured case had a halogen, a precursor or a large ligand, or was on Mo or a silicide.", "A random 162 steps were searched again on PET-MAD alone, about three times as hard and from another seed. In rev-vdW-DF2 its top was over 0.1 eV lower (about 14% of a typical barrier) in 24, and that much higher in 11. Only 10 of the lower ones were converged saddles that lead to the products, and those were at most 0.5 eV lower.", "As a test of the program alone, VASP made r²SCAN+rVV10 single points on the same structures for 1099 steps of smaller fragments without spin. Its barriers differed from our DFT code's by a mean 0.004 eV (0.6% of their mean size), and by at most 0.03."], "outcome": "The top is a saddle that was converged on DFT's forces, with a negative curvature along its mode. DFT relaxations from its two sides gave the structures before and after it. Those could stop at 0.05 eV/Å, so either may be a shelf and no true minimum.", "top_above_the_reactants_eV": {"rev-vdW-DF2": 0.46, "r²SCAN+rVV10": 0.54, "optB88-vdW": 0.46, "RPBE": 0.26, "range": "0.28 eV, 65% of their mean size (0.08 eV without RPBE)"}, "reaction_energy_eV": {"rev-vdW-DF2": -0.44, "r²SCAN+rVV10": -0.51, "optB88-vdW": -0.41, "RPBE": -0.79, "range": "0.38 eV, 71% of their mean size (0.10 eV without RPBE)", "signs": "agree"}, "rates": {"about": "By transition-state theory, at kT/h over the highest in free energy of the top and the two sides, with no tunnelling, diffusion or count of equivalent paths. Where two fragments meet, a constant is per site, and is to be multiplied by both coverages. The adsorbate's atoms vibrate harmonically on a rigid slab, with imaginary modes and those under 50 cm⁻¹ raised to that, which understates the entropy of what is loosely bound.", "°C": [200, 300, 400], "forward": {"rev-vdW-DF2_zero_point_change_to_the_top_eV": -0.03, "rev-vdW-DF2_prefactor_over_the_top_at_300_°C_per_s": "1.1e+13", "log10_rate_constant_per_s": {"rev-vdW-DF2": [8.4, 9.2, 9.8], "r²SCAN+rVV10": [7.5, 8.5, 9.2], "optB88-vdW": [8.3, 9.2, 9.8], "RPBE": [10.5, 11.0, 11.3], "range": [3.0, 2.5, 2.1], "range_without_RPBE": [0.9, 0.7, 0.6]}}, "backward": {"rev-vdW-DF2_zero_point_change_to_the_top_eV": 0.0, "rev-vdW-DF2_prefactor_over_the_top_at_300_°C_per_s": "2.7e+11", "log10_rate_constant_per_s": {"rev-vdW-DF2": [1.7, 3.4, 4.6], "r²SCAN+rVV10": [0.2, 2.2, 3.5], "optB88-vdW": [2.1, 3.7, 4.8], "RPBE": [0.3, 2.2, 3.6], "range": [1.9, 1.5, 1.3], "range_without_RPBE": [1.9, 1.5, 1.3]}}}, "in_rev-vdW-DF2": {"apart": {"SiIN(CH3)2*": "N to 1 Si; Si to 2 Nb and 1 Si", "SiN(CH3)2*": "Si to 2 Nb and 2 Si", "I*": "I to 1 Nb and 1 Si"}, "along_the_path": {"before": {"eV_against_the_top_on_the_structures_mesh": -0.29, "parting_Si10–I11_Å": 2.55, "bonded": "N to 1 Si; Si to 2 Nb and 1 Si"}, "top": {"eV_against_the_top_on_the_structures_mesh": 0.0, "parting_Si10–I11_Å": 2.85, "bonded": "Si to 2 Nb and 2 Si; I to 1 Si"}, "after": {"eV_against_the_top_on_the_structures_mesh": -0.69, "parting_Si10–I11_Å": 3.76, "bonded": "Si to 2 Nb and 1 Si; I to 1 Nb and 1 Si"}}, "at_the_top": {"bonds_to_the_slab_Å": {"Si10–Si(s)": [2.5, 2.89], "Si10–Nb(s)": [2.58, 2.58], "I11–Si(s)": [2.83]}, "own_bonds_Å": {"C1–N5": 1.47, "N5–C6": 1.47, "N5–Si10": 1.8, "Si10–I11": 2.85}, "bader_charge_e": -0.44, "bader_charges_e": {"C1": 0.31, "N5": -1.38, "C6": 0.31, "Si10": 0.58, "I11": -0.38}, "work_function_eV": {"clean": 4.98, "with_it": 4.39}, "d_band_centre_of_the_bonded_atoms_when_clean_eV": 0.62, "largest_move_of_a_slab_atom_Å": 0.13, "wavenumbers_cm-1": "50i 31 61 78 89 122 142 196 207 209 275 329 332 384 587 921 1021 1065 1122 1131 1222 1381 1404 1424 1427 1441 1448 2907 2910 2967 2970 3012 3014", "structure_Å": "C1 0.00 0.00 2.92; H2 -0.62 -0.21 3.80; H3 0.92 0.52 3.24; H4 -0.56 0.65 2.23; N5 0.36 -1.25 2.24; C6 1.12 -2.15 3.11; H7 1.41 -3.05 2.56; H8 0.51 -2.44 3.99; H9 2.02 -1.64 3.47; Si10 -0.71 -1.94 0.96; I11 -3.20 -2.22 2.33; Nb(s) -0.90 -0.53 -1.19; Nb(s) 0.49 -3.46 -0.74; Si(s) -3.22 -1.57 -0.42; Si(s) 1.46 -1.04 0.12"}}, "run_times": ["a search for a fragment's poses with the learned potential PET-MAD (98 atoms): 711 s on 16 vCPUs (AMD EPYC).", "a search for a step's saddles with the learned potential PET-MAD (98 atoms): 667 s on 16 vCPUs (AMD EPYC).", "rev-vdW-DF2 search for a saddle and its ends in our DFT code, with the learned potential PET-MAD choosing the steps, 2 runs (98 atoms): 501 to 789 s each on 16 vCPUs (AMD EPYC).", "rev-vdW-DF2 relaxation of a slab in our DFT code (87 atoms): 33 s on 16 vCPUs (AMD EPYC).", "rev-vdW-DF2 single point on a slab in our DFT code, with a search for lower electronic states, 3 runs (87 to 98 atoms): 16 to 212 s each on 16 vCPUs (AMD EPYC).", "r²SCAN+rVV10 single point on a slab in our DFT code, with a search for lower electronic states, 2 runs (87 to 98 atoms): 89 to 228 s each on 16 vCPUs (AMD EPYC).", "optB88-vdW single point on a slab in our DFT code, with a search for lower electronic states, 2 runs (87 to 98 atoms): 48 to 65 s each on 16 vCPUs (AMD EPYC).", "RPBE single point on a slab in our DFT code, with a search for lower electronic states, 2 runs (87 to 98 atoms): 24 to 132 s each on 16 vCPUs (AMD EPYC, Intel Xeon).", "searches for saddles and their ends with a learned potential, and not DFT (98 atoms): 23 s on one shared H100.", "rev-vdW-DF2 force constants of an adsorbate by finite differences in our DFT code, 2 runs (98 atoms): 437 to 648 s each on 16 vCPUs (AMD EPYC)."]}